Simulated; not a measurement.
{"formula": "HgSbI3", "space_group": "R-3", "property": "electric field gradients and quadrupole couplings", "method": {"name": "r²SCAN+rVV10", "program": "dft", "known_error": "These runs use's own PAW data, which differ from the ground state's."}, "notes": ["The gradients are for atoms at rest. Vzz is the tensor's principal value of largest size. A coupling is the size of eQVzz/h, for the isotope's tabulated quadrupole moment Q (Stone, IAEA, INDC(NDS)-0833, 2021).", "Spin–orbit coupling is left out, which can move the gradients at and beside Hg, Sb and I. In our tests it moved some heavy elements' by next to nothing, and Bi's in Bi₂Se₃ by over half.", "We haven't compared a gradient at Hg with measurement, so the known error doesn't cover it.", "The remaining notes are on the crystal's structure and ground state.", "The gap of a halide in r²SCAN+rVV10 is typically 25 to 35% too narrow, by our tests.", "With spin–orbit coupling a gap in r²SCAN+rVV10 is usually too narrow, so it needn't be nearer the real one than the gap without."], "caution": "The crystal's structure or ground state is in some doubt; see the notes after the results.", "structure": {"cell": {"a": 7.369, "c": 27.7}, "sites": [["Hg", "6c", 0, 0, 0.165], ["Sb", "6c", 0, 0, 0.3341], ["I", "18f", 0.0054, 0.3401, 0.065]], "relaxed_in": "r²SCAN+rVV10", "starting_structure": "a calculated one from the Alexandria database"}, "values": {"sites": {"Hg": {"Vzz_1e21_V_per_m2": -2.59, "asymmetry": 0.0, "Vzz_axis": "along c", "isotope": "201Hg", "quadrupole_coupling_size_MHz": 24.3, "highest_NQR_line_MHz": 12.1}, "Sb": {"Vzz_1e21_V_per_m2": 1.13, "asymmetry": 0.0, "isotope": "121Sb", "quadrupole_coupling_size_MHz": 14.8, "highest_NQR_line_MHz": 4.43}, "I": {"Vzz_1e21_V_per_m2": -44.8, "asymmetry": 0.31, "isotope": "127I", "quadrupole_coupling_size_MHz": 745, "highest_NQR_line_MHz": 219}}}, "ground_state": {"method": "r²SCAN+rVV10", "program": "dft", "energy_above_hull_meV_per_atom": 122, "magnetic_order": "none"}, "notes_on_the_results": {"notes": ["The remaining notes are on the crystal's structure and ground state.", "The crystal's strongest bonds, judged by their lengths, formed layers before its relaxation, and now form a three-dimensional network."]}, "run_times": {"this_property": ["r²SCAN+rVV10 single point with electric field gradients (10 atoms, 100 k-points): 45 s on 4 vCPUs (Intel Xeon)."]}}